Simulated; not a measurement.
{"formula": "Zr4BiSbP2", "space_group": "P-6m2", "property": "relaxed structure and formation energy", "method": {"name": "r²SCAN", "program": "dft", "known_error": "On compounds other than oxides and halides in our tests, it missed measured formation enthalpies by 0.06 eV per atom and volumes by 1.6% on average. Its competing phases and elements may have used any of our builds. Put on one zero, their energies agreed within 0.13 meV per atom in nine of ten, but about one magnetic run in fifty ended in another state."}, "notes": ["A learned potential took the relaxation's first steps, and DFT finished it. No distortion of lower symmetry was looked for, except any that an order of spins or orbitals brings, so the crystal may be unstable against one.", "The values with spin–orbit coupling rest on a further run, with no atom moved. All the others leave it out.", "The hull is built from a list of measured and predicted phases of these elements, in the same method. Most of those were relaxed by a learned potential and then loosely by DFT, which in a few left the potential's cell as it was.", "In our tests the cohesive energies of 22 transition metals missed by 0.4 eV per atom on average, and a compound carries its elements' errors in proportion.", "Without spin–orbit coupling, which lowers free atoms of Tl, Pb, Bi and Po, the cohesive energy is too high.", "The states at the Fermi level are averaged over about 0.1 eV.", "A label such as Zr1 counts that element's sites, in the structure's order.", "Our list of phases has no other structure of this formula, so none was compared."], "values": {"formation_energy_eV_per_atom": -1.205, "energy_above_hull_meV_per_atom": 0, "cohesive_energy_eV_per_atom": 5.5, "band_gap_eV": 0.0, "states_at_fermi_level_per_eV_per_atom": 0.25, "unenhanced_sommerfeld_coefficient_mJ_per_K2_per_mol_of_atoms": 0.59, "density_g_per_cm3": 7.26, "volume_Å3_per_atom": 21.65, "magnetic_order": "none", "formation_energy_with_spin_orbit_eV_per_atom": -1.2, "band_gap_with_spin_orbit_eV": 0.0, "states_at_fermi_level_with_spin_orbit_per_eV_per_atom": 0.24, "dimensions_of_bonding": 3, "is_polar": false, "nearest_neighbours_Å": {"Zr–P": 2.6, "Zr–Sb": 2.96, "Zr–Bi": 3.03}, "neighbours": {"Zr1": "3 P at 2.61 Å, 3 Sb at 2.96 Å and 3 Zr at 3.51 Å", "Zr2": "3 P at 2.60 Å, 3 Bi at 3.03 Å and 3 Zr at 3.51 Å", "Bi": "6 Zr at 3.03 Å [trigonal prism]", "Sb": "6 Zr at 2.96 Å [trigonal prism]", "P": "6 Zr (3 at 2.60 and 3 at 2.61 Å) [PZr₆ octahedron, angles 85 to 96°]"}, "shortest_distances_of_other_pairs_Å": {"Bi–Bi": 3.86, "Sb–Sb": 3.86}, "lowest_mixture_of_other_formulas": [{"formula": "Zr2BiP", "space_group": "P6_3/mmc", "share_of_atoms": 0.5, "formation_energy_eV_per_atom": -1.121, "structure_is_by_analogy": true}, {"formula": "Zr2SbP", "space_group": "P6_3/mmc", "share_of_atoms": 0.5, "formation_energy_eV_per_atom": -1.289, "structure_is_from": "the Materials Project"}], "energy_above_that_mixture_meV_per_atom": 0}, "structure": {"cell": {"a": 3.855, "c": 13.456}, "sites": [["Zr", "2g", 0, 0, 0.3546], ["Zr", "2h", "1/3", "2/3", 0.1529], ["Bi", "1a", 0, 0, 0], ["Sb", "1d", "1/3", "2/3", 0.5], ["P", "2i", "2/3", "1/3", 0.253]], "relaxed_in": "r²SCAN", "before_relaxation": {"source": "a calculated one from the Open Quantum Materials Database", "space_group": "P-6m2", "cell": {"a": 3.854, "c": 13.551}, "sites": [["Zr", "2g", 0, 0, 0.3547], ["Zr", "2h", "1/3", "2/3", 0.154], ["Bi", "1a", 0, 0, 0], ["Sb", "1d", "1/3", "2/3", 0.5], ["P", "2i", "2/3", "1/3", 0.2536]]}}, "notes_on_the_results": {"notes": ["Through its 3 P, each Zr shares edges with 3 Zr, and corners with 9 Zr (Zr–P–Zr 95 to 180°). That count leaves out Bi and Sb.", "The formation energy is relative to ω-Zr (lower in r²SCAN than its usual form), rhombohedral Bi, rhombohedral Sb and black P (measured enthalpies usually start from red P or else from white P, which lies higher).", "No lower state came from starting with parallel spins.", "Its electrons could fill whole bands, but these overlap the next by at least 0.77 eV."]}, "run_times": {"relaxation_and_ground_state": ["The learned potential PET-MAD, first guess at the structure, which DFT may not use (8 atoms): 11 s on 4 vCPUs (AMD EPYC).", "r²SCAN single point, 5 runs (8 atoms): from 7 s (243 k-points, light settings) to 18 s (676 k-points) on 4 vCPUs (AMD EPYC), summing to 63 s.", "r²SCAN relaxation (8 atoms, 300 k-points, 5 steps): 20 s on 4 vCPUs (AMD EPYC).", "r²SCAN single point with band energies, 3 runs (8 atoms, 300 k-points): from 11 s (bands at 19 k-points) to 27 s (bands at 123 k-points) on 4 vCPUs (AMD EPYC), summing to 51 s.", "r²SCAN single point with band energies (8 atoms, 300 k-points, bands at 359 k-points): 14 s on 16 vCPUs (AMD EPYC).", "r²SCAN single point with density of states (8 atoms, 192 k-points, 1,536-point k-mesh for the density of states): 26 s on 4 vCPUs (AMD EPYC).", "r²SCAN+SOC single point with density of states (8 atoms, 192 k-points, 1,536-point k-mesh for the density of states): 21 s on 16 vCPUs (AMD EPYC).", "Together these used 21 vCPU-minutes."]}}